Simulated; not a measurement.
{"formula": "CsCaUBr6", "space_group": "P-31c", "property": "magnetic ground state among collinear orders", "method": {"name": "r²SCAN+U (U = 1 eV on uranium)", "program": "dft", "known_error": "On oxides and halides of Ce and uranium we have tested it on only two measured magnets, which are too few to give its error."}, "notes": ["The moments are spins alone, and a site's is that within a sphere whose radius is about 0.4 of its atom's shortest bond.", "The values with spin–orbit coupling rest on a further run, with no atom moved and the spins started along c. All the others leave it out. A small change in an actinide's spin doesn't show that the coupling matters little.", "The moments on uranium are the spins alone, without the orbital moment, which opposes the spin and is usually as large or larger. The real moments on uranium, and their order, may be quite different, or they may vanish.", "In our tests on UO₂, CeO₂ and CeF₃, the gap in r²SCAN+U was about 1 to 3 eV too narrow (against the measured gaps in Chen and Kaltsoyannis, J. Phys. Chem. C 126, 11426, 2022; Lukens et al., Chemical Science, 2023; and Itoh et al., Journal of Luminescence, 2009).", "With spin–orbit coupling a gap in r²SCAN+U is usually too narrow, so it needn't be nearer the real one than the gap without."], "caution": "Some of these results are doubtful; see the notes after them.", "structure": {"cell": {"a": 7.603, "c": 15.798}, "sites": [["Cs", "2b", 0, 0, 0], ["Ca", "2c", "1/3", "2/3", 0.25], ["U", "2d", "2/3", "1/3", 0.25], ["Br", "12i", 0.0029, 0.3774, 0.1441]], "relaxed_in": "r²SCAN+U (U = 1 eV on uranium)", "starting_structure": "a calculated one from the Alexandria database"}, "values": {"magnetic_order": "ferromagnetic", "kind_of_order_is_decided_in_this_method": false, "net_moment_μB_per_formula_unit": 3.0, "magnetisation_T": 0.088, "site_moments_μB": {"U": 2.79}, "with_spin_orbit": {"sizes_of_spin_moments_μB": {"U": 2.68}, "net_spin_moment_μB_per_formula_unit": 2.9}, "without_it_on_the_same_k_points": {"sizes_of_spin_moments_μB": {"U": 2.79}, "net_spin_moment_μB_per_formula_unit": 3.0}, "list_of_orders": [{"order": "parallel spins", "energy_meV_per_magnetic_atom": 0}, {"order": "spins opposed in none of the U–U pairs at 7.60 Å and all at 9.04 Å", "energy_meV_per_magnetic_atom": 0.0}, {"order": "spins opposed in none of the U–U pairs at 7.60 Å and half at 9.04 Å", "energy_meV_per_magnetic_atom": 0.0}, {"order": "spins opposed in 2/3 of the U–U pairs at 7.60 Å and 2/3 at 9.04 Å", "energy_meV_per_magnetic_atom": 0.1}]}, "ground_state": {"method": "r²SCAN+U", "program": "dft", "energy_above_hull_meV_per_atom": 22}, "notes_on_the_results": {"notes": ["By their coarse meshes of k-points, the list's energies can be several meV off.", "The magnetic order is undecided, since the lowest states are too close to rank with confidence. One of them has opposed spins and no net moment, and the values are for another. The spins lie 7.6 Å or more apart and hardly couple, so they would be paramagnetic at all but the lowest temperatures.", "This is the lowest state found from seven collinear starts. The list's distances and energies, per U, are from rougher runs with fewer k-points, on the structure relaxed from parallel spins. With the full k-points, and relaxed only where that promised a gain, the best other state lies within 0.1 meV per U of it. The list leaves out further states, from +0.1 up.", "The electrons with a U may settle in several states, and this is the lowest that a search found in this cell. A run that starts from free atoms' orbitals, with high parallel spins, ends instead in a metal. That lies 82 meV per atom above the lowest state that a search of the orbitals finds, with both on a starting guess that a learned potential had relaxed and DFT hadn't."]}}